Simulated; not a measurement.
{"formula": "KLiMgBr4", "space_group": "P2_1/m", "property": "band gap", "method": {"name": "HSE06, without phonons or spin–orbit coupling, but for the values that name the coupling", "program": "dft"}, "notes": ["Coordinates of k are in the reciprocal axes of the conventional cell."], "structure": {"cell": {"a": 6.566, "b": 7.486, "c": 8.577, "beta": 102.19}, "sites": [["K", "2e", 0.2121, 0.25, 0.0697], ["Li", "2e", 0.2995, 0.25, 0.6593], ["Mg", "2e", 0.7958, 0.25, 0.6587], ["Br", "2e", 0.4895, 0.25, 0.4328], ["Br", "2e", 0.6164, 0.25, 0.8923], ["Br", "4f", 0.0585, 0.0037, 0.7258]], "relaxed_in": "r²SCAN+rVV10", "starting_structure": "a calculated one from the Alexandria database"}, "values": {"band_gap_eV": 5.19, "gap_type": "indirect, but nearly direct", "valence_top_at": "zone-boundary point k = (0, 0, 0.5)", "conduction_bottom_at": "Γ", "least_direct_gap_eV": 5.21, "least_direct_gap_at": "Γ", "band_gap_with_spin_orbit_eV": 5.15}, "ground_state": {"method": "r²SCAN+rVV10", "program": "dft", "energy_above_hull_meV_per_atom": 78, "band_gap_eV": 4.63, "magnetic_order": "none"}, "notes_on_the_results": {"notes": ["The gap with spin–orbit coupling is HSE06's, less the 0.04 eV that the coupling takes from the gap in r²SCAN on this structure."], "on_the_method": {"known_error": "In our tests on ten ionic halides to which it gave 4 to 6 eV, HSE06 was 1.1 to 2.6 eV narrower than the measured band gap."}}, "run_times": {"this_property": ["HSE06 single point with band energies (14 atoms, 18 k-points, bands at 6 k-points): 22 s on 16 vCPUs (Intel Xeon).", "r²SCAN single point, 2 runs (14 atoms): 12 s (24 k-points) and 26 s (90 k-points) on 4 vCPUs (Intel Xeon).", "r²SCAN single point with band energies (14 atoms, 24 k-points, bands at 85 k-points): 9 s on 16 vCPUs (Intel Xeon).", "r²SCAN single point with band energies (14 atoms, 24 k-points, bands at 21 k-points): 25 s on 4 vCPUs (Intel Xeon).", "r²SCAN+SOC single point with band energies (14 atoms, 24 k-points, with a search for the band edges over many further k-points): 8 s on 16 vCPUs (Intel Xeon).", "Together these used 15 vCPU-minutes.", "Of these, the runs added for a study of the band edges with spin–orbit coupling (methods run: r²SCAN, r²SCAN+SOC) used 8.7 vCPU-minutes.", "A calculation may also rest on runs that weren't added for it."]}}